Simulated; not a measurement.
{"material": "Ir(111) on SiO₂(001) (α-cristobalite structure)", "family": "metal films on oxides and halides", "design": {"metal": "Ir(111)", "substrate": "cristobalite-SiO2(001)"}, "interface": "Ir(111) on SiO₂(001) (α-cristobalite structure)", "metal_structure": "fcc", "model": "A clean film on a clean face, at 0 K. It is strained to a common cell with at least six of its atoms to a layer, and never to a smaller one or a multiple of that, even where the two lattices match, so it usually meets the face at many different sites. The work of adhesion is the work to part them, or twice the metal's surface energy if that is less. The contact angle follows from it by the Young–Dupré equation.", "method": "r²SCAN+rVV10 with PAW at 450 eV, in the DFT code. The learned potential PET-MAD searched for the face's reconstruction and the film's placing, and DFT relaxed the lowest that it found, with the ceramic's lower half held and the film's outer layers rigid. There is no dipole correction. The ceramic's surface energy is that of the lowest reconstruction that PET-MAD found in short searches of the face's smallest cell and of larger ones, by r²SCAN+rVV10, with its own PAW datasets and a smooth cutoff centred on 540 eV. It was relaxed on the slab's top, and the underside's share was taken off, so that the value is for a slab with it on both faces. A longer search might lower it. The metal's surface energy is for the film's own strain, by r²SCAN+rVV10, with its own PAW datasets and a smooth cutoff centred on 570 eV. The crystal was strained in the plane as the film is, and its planes' spacing was relaxed. A slab of eight such planes, with one cell in the plane and so no room to reconstruct, was relaxed along its normal, and counted from that crystal. Left free, its planes had moved sideways by under 0.5 Å. With no strain that method gives 2.95 J/m², against 2.91 at 450 eV in the DFT code. Each material's crystal, the ceramic's surface energy and an insulator's band edges were calculated once beforehand, and aren't among this design's timed runs. The crystals and edges are from the DFT code.", "check_against_measurements": {"summary": "The work of adhesion was compared with published wetting, mostly read at second hand (Harding 1970, Ogino 1973, Li 1992, Gladkikh 2015, and others). Nearly all is of liquid drops, whose works were divided by 0.78, the median ratio of the liquids' measured tensions to the calculated surface energies. On 46 pairs, changes were 0.73 J/m² off, against 0.84 for predicting none, but changes of substrate alone were no better than predicting none, and Fe, Co and Ni on silica came out about 1 J/m² too low. So the least change is supported only for a change of metal. A single contact angle, fitted to all pairs, does better, at 0.60. Pairs that reacted in the laboratory were left out, though some are allowed here, such as Ti on MgO. The angle was not scored, and the height and the barrier are unchecked. Three pairs that were found later, on Y₂O₃ and BaTiO₃, were missed by 0.4 to 0.6 J/m², and leave those figures nearly as they are. Only 16 of the listed crystals were compared, so the rest are unchecked, as are films of Sb, Bi and compounds.", "properties": {"work of adhesion": {"bar": "missed, with an error in a change of 0.73 J/m² where at most 0.45 was allowed, and 73% of signs right where 80% were needed", "least_change_taken_as_resolved": "0.8 J/m²"}}, "failed": {"a work of adhesion's change between two substrates": "an error in a change of 0.68 J/m², against a bar of 0.45 and 0.60 for predicting no change"}}, "caution": "Some of these results are doubtful; see the notes after them.", "work_of_adhesion_J_per_m2": null, "work_to_part_J_per_m2": null, "work_to_part_before_sides_relax_J_per_m2": null, "work_to_part_by_PET_MAD_J_per_m2": null, "given_back_as_sides_relax_J_per_m2": null, "contact_angle_degrees": null, "metal_surface_energy_J_per_m2": 3.04, "ceramic_surface_energy_mean_of_both_faces_J_per_m2": 0.92, "first_layer_above_highest_ceramic_atom_angstrom": 1.89, "first_layer_to_nearest_ceramic_atom": {"Ir–O": {"least_angstrom": 1.97, "mean_angstrom": 2.87, "film_atoms": 14, "film_atoms_near_the_least": 4, "near_means_within_angstrom": 0.35}, "Ir–Si": {"least_angstrom": 2.35, "mean_angstrom": 3.12, "film_atoms": 14, "film_atoms_near_the_least": 3, "near_means_within_angstrom": 0.35}}, "in_the_top_angstrom_of_a_cell_of_the_bare_face": "2 O and 1 Si, for the reconstruction under the film", "area_angstrom2": 95.9, "film_principal_strains": [0.0428, 0.0321], "angle_as_laid_between_film_shortest_in_plane_bond_and_face_shortest_repeat_degrees": 0.0, "k_mesh": [5, 2, 1], "electron_barrier_with_HSE06_edges_eV": 3.98, "ceramic_HSE06_gap_on_its_mesh_eV": 7.63, "barrier_range_over_the_middle_atoms_eV": 0.42, "barrier_definition": "The bulk's HSE06 conduction edge, lined up on the electrostatic potential at the slab's middle atoms, less the slab's r²SCAN+rVV10 Fermi level. The range is the span of those atoms' line-ups. That span is between single sites of a thin, relaxed slab, and isn't the mean's error. In 173 test designs the innermost atoms alone moved the mean by at most about 0.25 eV.", "bulk_HSE06_and_r2SCAN_edges_seconds_on_16_CPUs": 22, "crystals": ["SiO₂ is indexed in P41212, with a = 4.897 Å, c = 6.746 Å, as DFT relaxed it. It started from the Crystallography Open Database's entry 9009686, which PET-MAD relaxed first."], "structure_relaxed_by_PET_MAD": {"cell_angstrom": [[4.897, 0.0, 0.0], [0.0, 19.588, 0.0], [0.0, 0.0, 32.209]], "elements": ["O", "O", "O", "O", "Si", "Si", "Si", "Si", "O", "O", "O", "O", "O", "O", "O", "O", "Si", "Si", "Si", "Si", "O", "O", "O", "O", "O", "O", "O", "O", "Si", "Si", "Si", "Si", "O", "O", "O", "O", "O", "O", "O", "O", "Si", "Si", "Si", "Si", "O", "O", "O", "O", "O", "O", "O", "O", "Si", "Si", "Si", "Si", "O", "O", "O", "O", "O", "O", "O", "O", "Si", "Si", "Si", "Si", "O", "O", "O", "O", "O", "O", "O", "O", "Si", "Si", "Si", "Si", "O", "O", "O", "O", "O", "O", "O", "O", "Si", "Si", "Si", "Si", "O", "O", "O", "O", "Ir", "Ir", "Ir", "Ir", "Ir", "Ir", "Ir", "Ir", "Ir", "Ir", "Ir", "Ir", "Ir", "Ir", "Ir", "Ir", "Ir", "Ir", "Ir", "Ir", "Ir", "Ir", "Ir", "Ir", "Ir", "Ir", "Ir", "Ir", "Ir", "Ir", "Ir", "Ir", "Ir", "Ir", "Ir", "Ir", "Ir", "Ir", "Ir", "Ir", "Ir", "Ir", "Ir", "Ir", "Ir", "Ir", "Ir", "Ir", "Ir", "Ir", "Ir", "Ir", "Ir", "Ir", "Ir", "Ir"], "positions_angstrom": [[1.147, 1.602, 5.5], [1.147, 6.499, 5.5], [1.147, 11.396, 5.5], [1.147, 16.293, 5.5], [1.541, 2.886, 6.191], [1.541, 7.783, 6.191], [1.541, 12.68, 6.191], [1.541, 17.577, 6.191], [3.012, 3.51, 6.319], [3.012, 8.407, 6.319], [3.012, 13.304, 6.319], [3.012, 18.201, 6.319], [0.602, 3.776, 7.143], [0.602, 8.673, 7.143], [0.602, 13.57, 7.143], [0.602, 18.467, 7.143], [3.949, 3.969, 7.555], [3.949, 8.866, 7.555], [3.949, 13.763, 7.555], [3.949, 18.66, 7.555], [3.718, 0.605, 7.981], [3.718, 5.502, 7.981], [3.718, 10.399, 7.981], [3.718, 15.296, 7.981], [3.603, 3.058, 8.854], [3.603, 7.955, 8.854], [3.603, 12.852, 8.854], [3.603, 17.749, 8.854], [3.369, 1.516, 9.265], [3.369, 6.412, 9.265], [3.369, 11.31, 9.265], [3.369, 16.206, 9.265], [1.819, 1.313, 9.672], [1.819, 6.21, 9.672], [1.819, 11.106, 9.672], [1.819, 16.003, 9.672], [4.269, 1.137, 10.552], [4.269, 6.034, 10.552], [4.269, 10.931, 10.552], [4.269, 15.828, 10.552], [0.919, 0.921, 10.955], [0.919, 5.818, 10.955], [0.919, 10.715, 10.955], [0.919, 15.612, 10.955], [1.147, 4.272, 11.356], [1.147, 9.169, 11.356], [1.147, 14.066, 11.356], [1.147, 18.963, 11.356], [1.235, 1.824, 12.246], [1.238, 6.74, 12.251], [1.29, 11.619, 12.24], [1.349, 16.513, 12.228], [1.398, 3.365, 12.7], [1.408, 8.288, 12.698], [1.545, 13.16, 12.634], [1.64, 18.06, 12.581], [2.896, 3.531, 13.257], [2.907, 8.507, 13.242], [3.096, 13.342, 13.039], [3.214, 18.311, 12.852], [0.438, 3.685, 13.96], [0.453, 8.703, 13.933], [0.654, 13.568, 13.914], [0.777, 18.491, 13.873], [3.832, 3.797, 14.543], [3.848, 8.826, 14.513], [4.002, 13.756, 14.312], [4.103, 18.724, 14.139], [3.816, 0.646, 14.612], [3.582, 5.304, 15.05], [3.566, 10.317, 15.078], [3.724, 15.305, 14.669], [3.576, 2.816, 15.829], [3.64, 7.806, 15.746], [3.686, 12.875, 15.617], [3.675, 17.835, 15.397], [3.515, 1.217, 16.107], [3.33, 6.318, 16.272], [3.32, 11.429, 16.221], [3.29, 16.341, 15.811], [2.097, 0.693, 16.686], [1.799, 6.255, 16.782], [1.78, 11.513, 16.708], [1.688, 16.298, 16.008], [4.55, 0.645, 17.212], [4.26, 5.902, 17.54], [4.235, 11.139, 17.537], [4.161, 16.138, 17.179], [1.073, 0.186, 17.845], [0.916, 5.63, 17.996], [0.916, 11.004, 17.996], [0.851, 16.444, 17.389], [1.207, 4.036, 18.17], [1.263, 9.428, 18.208], [1.472, 15.279, 18.285], [1.092, 18.024, 17.929], [8.601, 2.306, 20.212], [6.187, 0.892, 20.093], [8.587, 5.14, 20.219], [6.168, 3.72, 20.159], [8.605, 7.905, 20.235], [6.176, 6.523, 20.167], [8.59, 10.75, 20.204], [6.171, 9.281, 20.2], [8.598, 13.517, 20.226], [6.171, 12.086, 20.114], [8.611, 16.331, 20.249], [6.174, 14.966, 20.223], [8.592, 19.136, 20.231], [6.149, 17.76, 20.206], [5.369, 2.347, 22.316], [7.807, 0.955, 22.372], [5.35, 5.121, 22.337], [7.764, 3.728, 22.318], [5.34, 7.952, 22.354], [7.821, 6.54, 22.384], [5.353, 10.728, 22.331], [7.768, 9.338, 22.33], [5.343, 13.547, 22.335], [7.812, 12.137, 22.368], [5.35, 16.33, 22.34], [7.77, 14.903, 22.353], [5.329, 19.147, 22.36], [7.774, 17.739, 22.352], [6.974, 2.338, 24.495], [4.526, 0.938, 24.495], [6.974, 5.136, 24.495], [4.526, 3.737, 24.495], [6.974, 7.934, 24.495], [4.526, 6.535, 24.495], [6.974, 10.732, 24.495], [4.526, 9.333, 24.495], [6.974, 13.53, 24.495], [4.526, 12.131, 24.495], [6.974, 16.329, 24.495], [4.526, 14.93, 24.495], [6.974, 19.127, 24.495], [4.526, 17.728, 24.495], [8.606, 2.338, 26.709], [6.158, 0.938, 26.709], [8.606, 5.136, 26.709], [6.158, 3.737, 26.709], [8.606, 7.934, 26.709], [6.158, 6.535, 26.709], [8.606, 10.732, 26.709], [6.158, 9.333, 26.709], [8.606, 13.53, 26.709], [6.158, 12.131, 26.709], [8.606, 16.329, 26.709], [6.158, 14.93, 26.709], [8.606, 19.127, 26.709], [6.158, 17.728, 26.709]]}, "structure_relaxed_by_DFT": {"cell_angstrom": [[4.897, 0.0, 0.0], [0.0, 19.588, 0.0], [0.0, 0.0, 32.209]], "elements": ["O", "O", "O", "O", "Si", "Si", "Si", "Si", "O", "O", "O", "O", "O", "O", "O", "O", "Si", "Si", "Si", "Si", "O", "O", "O", "O", "O", "O", "O", "O", "Si", "Si", "Si", "Si", "O", "O", "O", "O", "O", "O", "O", "O", "Si", "Si", "Si", "Si", "O", "O", "O", "O", "O", "O", "O", "O", "Si", "Si", "Si", "Si", "O", "O", "O", "O", "O", "O", "O", "O", "Si", "Si", "Si", "Si", "O", "O", "O", "O", "O", "O", "O", "O", "Si", "Si", "Si", "Si", "O", "O", "O", "O", "O", "O", "O", "O", "Si", "Si", "Si", "Si", "O", "O", "O", "O", "Ir", "Ir", "Ir", "Ir", "Ir", "Ir", "Ir", "Ir", "Ir", "Ir", "Ir", "Ir", "Ir", "Ir", "Ir", "Ir", "Ir", "Ir", "Ir", "Ir", "Ir", "Ir", "Ir", "Ir", "Ir", "Ir", "Ir", "Ir", "Ir", "Ir", "Ir", "Ir", "Ir", "Ir", "Ir", "Ir", "Ir", "Ir", "Ir", "Ir", "Ir", "Ir", "Ir", "Ir", "Ir", "Ir", "Ir", "Ir", "Ir", "Ir", "Ir", "Ir", "Ir", "Ir", "Ir", "Ir"], "positions_angstrom": [[1.147, 1.602, 5.5], [1.147, 6.499, 5.5], [1.147, 11.396, 5.5], [1.147, 16.293, 5.5], [1.541, 2.886, 6.191], [1.541, 7.783, 6.191], [1.541, 12.68, 6.191], [1.541, 17.577, 6.191], [3.012, 3.51, 6.319], [3.012, 8.407, 6.319], [3.012, 13.304, 6.319], [3.012, 18.201, 6.319], [0.602, 3.776, 7.143], [0.602, 8.673, 7.143], [0.602, 13.57, 7.143], [0.602, 18.467, 7.143], [3.949, 3.969, 7.555], [3.949, 8.866, 7.555], [3.949, 13.763, 7.555], [3.949, 18.66, 7.555], [3.718, 0.605, 7.981], [3.718, 5.502, 7.981], [3.718, 10.399, 7.981], [3.718, 15.296, 7.981], [3.603, 3.058, 8.854], [3.603, 7.955, 8.854], [3.603, 12.852, 8.854], [3.603, 17.749, 8.854], [3.369, 1.516, 9.265], [3.369, 6.412, 9.265], [3.369, 11.31, 9.265], [3.369, 16.206, 9.265], [1.819, 1.313, 9.672], [1.819, 6.21, 9.672], [1.819, 11.106, 9.672], [1.819, 16.003, 9.672], [4.269, 1.137, 10.552], [4.269, 6.034, 10.552], [4.269, 10.931, 10.552], [4.269, 15.828, 10.552], [0.919, 0.921, 10.955], [0.919, 5.818, 10.955], [0.919, 10.715, 10.955], [0.919, 15.612, 10.955], [1.147, 4.272, 11.356], [1.147, 9.169, 11.356], [1.147, 14.066, 11.356], [1.147, 18.963, 11.356], [1.25, 1.824, 12.241], [1.245, 6.742, 12.247], [1.293, 11.623, 12.236], [1.345, 16.517, 12.226], [1.416, 3.365, 12.698], [1.419, 8.289, 12.701], [1.552, 13.164, 12.639], [1.644, 18.062, 12.584], [2.922, 3.546, 13.234], [2.919, 8.511, 13.242], [3.106, 13.342, 13.043], [3.223, 18.294, 12.854], [0.463, 3.676, 13.962], [0.464, 8.707, 13.932], [0.663, 13.581, 13.915], [0.786, 18.51, 13.873], [3.85, 3.807, 14.531], [3.859, 8.828, 14.519], [4.01, 13.759, 14.322], [4.107, 18.728, 14.142], [3.803, 0.651, 14.594], [3.619, 5.319, 15.027], [3.583, 10.32, 15.078], [3.727, 15.307, 14.676], [3.567, 2.827, 15.806], [3.654, 7.807, 15.748], [3.708, 12.874, 15.624], [3.697, 17.837, 15.402], [3.5, 1.227, 16.089], [3.344, 6.312, 16.266], [3.327, 11.428, 16.227], [3.296, 16.346, 15.821], [2.078, 0.706, 16.648], [1.805, 6.229, 16.74], [1.779, 11.513, 16.681], [1.69, 16.325, 15.993], [4.533, 0.658, 17.19], [4.265, 5.896, 17.541], [4.232, 11.137, 17.554], [4.168, 16.144, 17.186], [1.066, 0.217, 17.832], [0.94, 5.644, 17.994], [0.934, 11.032, 17.997], [0.859, 16.474, 17.379], [1.21, 4.03, 18.134], [1.274, 9.437, 18.174], [1.508, 15.31, 18.265], [1.09, 18.054, 17.908], [8.583, 2.313, 20.172], [6.173, 0.909, 20.069], [8.578, 5.146, 20.169], [6.167, 3.711, 20.114], [8.59, 7.9, 20.192], [6.165, 6.536, 20.149], [8.582, 10.767, 20.15], [6.173, 9.274, 20.154], [8.589, 13.527, 20.188], [6.16, 12.102, 20.099], [8.597, 16.323, 20.194], [6.162, 14.948, 20.182], [8.584, 19.144, 20.187], [6.14, 17.766, 20.172], [5.337, 2.359, 22.263], [7.786, 0.945, 22.316], [5.319, 5.112, 22.288], [7.757, 3.736, 22.26], [5.311, 7.969, 22.295], [7.805, 6.524, 22.322], [5.321, 10.723, 22.283], [7.772, 9.344, 22.268], [5.328, 13.552, 22.282], [7.795, 12.124, 22.305], [5.332, 16.334, 22.289], [7.767, 14.915, 22.297], [5.31, 19.139, 22.301], [7.774, 17.728, 22.292], [6.963, 2.335, 24.428], [4.514, 0.936, 24.428], [6.963, 5.134, 24.428], [4.514, 3.734, 24.428], [6.963, 7.932, 24.428], [4.514, 6.533, 24.428], [6.963, 10.73, 24.428], [4.514, 9.331, 24.428], [6.963, 13.528, 24.428], [4.514, 12.129, 24.428], [6.963, 16.326, 24.428], [4.514, 14.927, 24.428], [6.963, 19.125, 24.428], [4.514, 17.726, 24.428], [8.595, 2.335, 26.642], [6.146, 0.936, 26.642], [8.595, 5.133, 26.642], [6.146, 3.734, 26.642], [8.595, 7.932, 26.642], [6.146, 6.533, 26.642], [8.595, 10.73, 26.642], [6.146, 9.331, 26.642], [8.595, 13.528, 26.642], [6.146, 12.129, 26.642], [8.595, 16.326, 26.642], [6.146, 14.927, 26.642], [8.595, 19.125, 26.642], [6.146, 17.726, 26.642]]}, "notes_on_the_results": {"warnings": ["The film wasn't laid on the reconstruction whose surface energy is given, but on a costlier one. On the lower one its height, its structure and any barrier could differ a good deal.", "To fit the cell, the film's area is enlarged by over 5%. The metal's surface energy is that strained film's. The comparison with measurements used unstrained ones, so it doesn't test this one."], "why_null": "Values of work_of_adhesion_J_per_m2, work_to_part_J_per_m2, work_to_part_before_sides_relax_J_per_m2, work_to_part_by_PET_MAD_J_per_m2, given_back_as_sides_relax_J_per_m2 and contact_angle_degrees that aren't known to be sound are left out."}, "run_times": ["search of a film's placings with PET-MAD (152 atoms): 266 s on 16 vCPUs (AMD EPYC).", "r²SCAN+rVV10 relaxation of a slab, 5 runs (56 to 152 atoms): 61 to 1,374 s each on 16 vCPUs (AMD EPYC, Intel Xeon).", "r²SCAN+rVV10 levels of a slab (152 atoms): 125 s on 16 vCPUs (Intel Xeon).", "r²SCAN+rVV10 relaxation of a metal's crystal and slab, 4 runs (8 atoms): 35 to 117 s each on 16 vCPUs (AMD EPYC, Intel Xeon)."]}